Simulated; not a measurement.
{"formula": "Ca3ZnO4", "space_group": "Pmn2_1", "property": "Seebeck coefficient against doping and temperature", "of": {"carriers": "holes"}, "method": {"name": "Boltzmann equation at a constant relaxation time, on r²SCAN's bands with spin–orbit coupling", "program": "The DFT code and BoltzTraP2 26.3.1", "known_error": "In our only tests with gaps over 1 eV in r²SCAN, on three oxides and TiCoSb, whose gaps reach 2.2 eV, it fell short of all 14 measured coefficients, typically by a third."}, "notes": ["BoltzTraP2 interpolated the bands from 134 k-points that symmetry leaves distinct, and misses further points near the edges by about 1 meV.", "Each mass is that of one parabolic band with as many holes and the same conductivity or Seebeck coefficient.", "While one sign of carrier conducts, the coefficient depends on how the relaxation time changes with energy, and not on its length. The second set of values has scattering in proportion to the density of states, which in doped crystals missed measurements by more, nearly always falling short, and sometimes had the wrong sign.", "Doping only moves the Fermi level in the static crystal's bands, which is crude at 10²¹ per cm³. Phonon drag and polarons are left out, and whether the crystal can be so doped or so heated isn't calculated.", "The remaining notes are on the crystal's structure and ground state.", "The gap in r²SCAN is typically 20 to 30% too narrow, by our tests."], "caution": "Some of these results are doubtful; see the notes after them.", "values": {"net_doping_per_cm3": [1e+18, 1e+19, 1e+20, 1e+21], "seebeck_coefficient_microvolt_per_K": {"300 K": [752, 553, 354, 153], "600 K": [787, 589, 390, 186], "900 K": [803, 604, 406, 202]}, "seebeck_coefficient_with_scattering_by_density_of_states_microvolt_per_K": {"300 K": [777, 579, 381, 187], "600 K": [815, 617, 418, 212], "900 K": [820, 622, 423, 216]}, "seebeck_coefficient_by_axis_microvolt_per_K": {"a": {"300 K": [688, 490, 290, 80], "600 K": [726, 527, 328, 125], "900 K": [769, 571, 373, 180]}, "b": {"300 K": [727, 528, 328, 107], "600 K": [783, 586, 388, 200], "900 K": [901, 704, 507, 327]}, "c": {"300 K": [754, 556, 357, 155], "600 K": [788, 590, 391, 187], "900 K": [803, 605, 406, 202]}}, "conductivity_over_relaxation_time_1e18_per_ohm_m_s": {"300 K": [0.013, 0.13, 1.3, 12], "600 K": [0.012, 0.12, 1.2, 12], "900 K": [0.011, 0.11, 1.1, 11]}, "conductivity_over_relaxation_time_by_axis_1e18_per_ohm_m_s": {"a": {"300 K": [0.0015, 0.015, 0.14, 1.0], "600 K": [0.00083, 0.0083, 0.081, 0.64], "900 K": [0.00062, 0.0061, 0.061, 0.52]}, "b": {"300 K": [0.00013, 0.0013, 0.013, 0.12], "600 K": [0.0001, 0.001, 0.01, 0.092], "900 K": [0.00012, 0.0012, 0.012, 0.12]}, "c": {"300 K": [0.036, 0.36, 3.6, 36], "600 K": [0.035, 0.35, 3.5, 35], "900 K": [0.033, 0.33, 3.3, 32]}}, "fermi_level_below_the_valence_band_top_eV": {"300 K": [-0.18, -0.12, -0.05, 0.02], "600 K": [-0.38, -0.26, -0.14, -0.01], "900 K": [-0.6, -0.42, -0.24, -0.04]}, "conductivity_mass_in_electron_masses": {"300 K": [2.2, 2.2, 2.3, 2.3], "600 K": [2.4, 2.4, 2.4, 2.4], "900 K": [2.5, 2.5, 2.5, 2.6]}, "seebeck_mass_in_electron_masses": {"300 K": [7.4, 7.4, 7.3, 6.3], "600 K": [4.9, 4.9, 4.8, 4.2], "900 K": [3.7, 3.7, 3.6, 3.3]}, "highest_power_factor_over_relaxation_time_1e10_W_per_m_K2_s": {"300 K": 30, "600 K": 41, "900 K": 45}, "doping_at_that_power_factor_per_cm3": {"300 K": 7e+20, "600 K": 1e+21, "900 K": 1e+21}, "seebeck_coefficient_at_that_power_factor_microvolt_per_K": {"300 K": 180, "600 K": 189, "900 K": 202}, "gap_of_these_bands_eV": 2.93}, "structure": {"cell": {"a": 7.629, "b": 6.614, "c": 4.788}, "sites": [["Ca", "2a", 0, 0.145, 0], ["Ca", "4b", 0.2483, 0.3285, 0.5002], ["Zn", "2a", 0, 0.8238, 0.4704], ["O", "2a", 0, 0.1318, 0.5076], ["O", "2a", 0, 0.819, 0.0384], ["O", "4b", 0.2354, 0.6782, 0.5083]], "relaxed_in": "r²SCAN", "starting_structure": "a calculated one from the Alexandria database"}, "ground_state": {"method": "r²SCAN", "program": "dft", "energy_above_hull_meV_per_atom": 122, "magnetic_order": "none"}, "notes_on_the_results": {"notes": ["The bands have a gap of 2.93 eV, against a gap of 2.93 eV without spin–orbit coupling.", "Within 0.3 eV of their top, the valence bands have maxima at the zone-boundary point k = (0.5, 0.5, 0.5) (one valley, shared by 2 bands) and at Γ (one valley, 0.23 eV lower). Here k is in the reciprocal axes of the conventional cell. Valleys with a barrier of under 15 meV between them count as one.", "The values without an axis are for grains of all orientations side by side. It can conduct under 5% as well along a and along b as it does at best, so the coefficient there is of little use.", "The highest power factor is sought among the dopings of 10¹⁷ to 10²¹ per cm³ that give the coefficient the carriers' own sign, and leave the Fermi level within 0.5 eV of the gap. At 900 K it is still rising at one of those limits.", "The remaining notes are on the crystal's structure and ground state.", "Another structure of this formula, one built by analogy with a form of Ca₃CdO₄, in space group Cmmm, lies 36 meV per atom below the crystal."]}, "run_times": {"this_property": ["r²SCAN+SOC single point with band energies, 3 runs (16 atoms, 54 k-points): from 35 s (bands at 39 k-points) to 70 s (bands at 108 k-points) on 16 vCPUs (Intel Xeon), summing to 2.4 min.", "BoltzTraP2, band interpolation and Boltzmann transport (16 atoms, 30 bands, 134 irreducible k-points): 7 s on 4 vCPUs (Intel Xeon).", "BoltzTraP2, band interpolation and search for valleys (16 atoms, 30 bands, 134 irreducible k-points): 2 s on 4 vCPUs (Intel Xeon).", "Together these used 38 vCPU-minutes."]}}